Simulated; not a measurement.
{"material": "amorphous Si₉₃O₇ at 2.376 g/cm³", "nominal_atomic_percent": {"O": 7.0, "Si": 93.0}, "how_its_cells_were_made": "Learned potentials (NEPs) cooled 6 melts of about 100 atoms (starting temperature 1900 to 2200 K) at 3.3 to 14 K/ps, at the stated density. Of several coolings of each, the amorphous one of lowest energy was annealed by the learned potential PET-MAD. The amorphous ones were 6 from NEP89. VASP, in r²SCAN+rVV10 without spin, then relaxed each glass's atoms at 0 K. Springs hindered gas molecules from forming while it was hot. The density is an input. So fast a quench leaves far more dangling bonds than a real film has, and the composition may really crystallise or unmix.", "cells": 6, "density": {"method": "It's an input.", "g_per_cm3": 2.38}, "pressure": {"method": "The static pressure at that density, in r²SCAN+rVV10 by our DFT code.", "known_error": "It was within 1.5 GPa of VASP's in 19 films. It depends on the quench, and isn't a prediction of a deposited film's stress.", "gpa": 1.6}, "thermal_conductivity": {"method": "Calculated by the harmonic theory of Allen and Feldman, in r²SCAN+rVV10 without spin, by our plane-wave PAW DFT code. That relaxed each cell's atoms again at its volume, to 0.003 eV/Å, and found its force constants by perturbation theory, at 500 eV and the k-point (¼, ¼, ¼). They were interpolated to 4×4×4 wavevectors, with the long-ranged forces of the Born charges. Those forces are left out in cells 1, 2 and 6, where the filled and empty levels at that k-point, which may be a defect's, lie within 0.5 eV, and the levels there are smeared by 0.05 eV. A mode's diffusivity sums its couplings to the others by the heat flux, and we gave that sum's delta function a Gaussian's standard deviation of 1.1 to 1.2 meV, which is four spacings of the lower half of the modes. The modes have Bose–Einstein statistics, and the structure is frozen at every temperature. Anharmonicity, the long free paths of sound waves, any electrons' heat and a film's interfaces are left out.", "known_error": "It failed its check, and can read far too low. For 17 films of silicon nitride, silicon and carbon at room temperature, it gave a median 0.7 of the measured value, and 0.4 to 1.0 for eight in ten. It told them apart no better than one constant does. Hydrogenated silicon came out at a third of the measured value, and a bulk diamond-like carbon at under a tenth. Three carbon films read 0.8 to 1.5 at room temperature, and 0.4 to 0.9 at 100 K.", "numerical_tests": "In tests on ten networks' cells, more k-points moved the value at 300 K by 1% or less, and the Born charges' forces by up to 3%. Twice the atoms raised silicon's by 11%. VASP's force constants, with our own sum, agreed within about 1% in one cell.", "cautions": ["Some of these results are doubtful; see the notes after them."], "at_300_k_w_per_m_k": 0.731, "its_standard_error_over_the_cells": 0.01, "by_cell_at_300_k_w_per_m_k": {"1": 0.769, "2": 0.724, "3": 0.776, "4": 0.722, "5": 0.694, "6": 0.699}, "thermal_diffusivity_at_300_k_mm2_per_s": 0.425, "by_temperature_w_per_m_k": {"100 K": 0.44, "150 K": 0.577, "200 K": 0.655, "250 K": 0.702, "300 K": 0.731, "400 K": 0.763, "500 K": 0.779, "600 K": 0.788}, "notes_on_the_results": {"cautions": ["In cell 1, halving or doubling the Gaussian changes the value at 300 K by 11%.", "In every cell, halving or doubling the Gaussian changes the value at 100 K by 12 to 16%."]}}, "minimum_thermal_conductivity": {"method": "Cahill and Pohl's formula, for comparison, with the speeds of sound from Voigt's averages of VASP's r²SCAN+rVV10 elastic constants. For those a learned potential proposed how the ions follow a strain.", "known_error": "For 17 films, the value at 300 K was a median 0.75 of the measured one, and 0.55 to 1.5 for eight in ten. It told them apart no better than one constant does.", "longitudinal_and_transverse_speeds_km_per_s": [7.62, 4.39], "at_300_k_w_per_m_k": 1.1, "at_high_temperature_w_per_m_k": 1.3}, "thermodynamics": {"method": "Our harmonic sums over the same r²SCAN+rVV10 modes of our DFT code, at constant volume.", "known_error": "They weren't checked against measurements. They leave out anharmonicity, expansion, the glass transition and the configurational entropy.", "heat_capacity_j_per_g_k": {"100 K": 0.298, "150 K": 0.461, "200 K": 0.582, "250 K": 0.666, "300 K": 0.724, "400 K": 0.795, "500 K": 0.834, "600 K": 0.857}, "vibrational_entropy_at_300_k_j_per_k_and_mole_of_atoms": 20.3, "zero_point_energy_mev_per_atom": 62.5}, "vibrations": {"method": "Our sums over the same harmonic r²SCAN+rVV10 modes and Allen–Feldman diffusivities of our DFT code, with the cells pooled. A participation ratio is 1 where all atoms share a mode's energy equally.", "known_error": "They weren't checked against measurements. In four cells of various glasses, VASP's wavenumbers agreed within about 5 cm⁻¹ (root mean square). So small a cell describes the lowest band poorly, and overstates a localised mode's participation ratio.", "columns": ["per cent of the modes", "their mean diffusivity in mm²/s", "per cent of the conductivity at 300 K", "their mean participation ratio at Γ", "per cent of the infrared intensity at Γ, by the Born charges of cells 3, 4 and 5"], "by_wavenumber_per_cm": {"0 to 100": [5.2, 1.22, 18.8, 0.47, 1.5], "100 to 200": [27.5, 0.548, 43.1, 0.57, 5.8], "200 to 300": [11.3, 0.631, 18.8, 0.47, 7.3], "300 to 400": [16.8, 0.307, 12.2, 0.45, 9.4], "400 to 500": [25.0, 0.123, 6.4, 0.34, 12.1], "500 to 600": [10.0, 0.04, 0.7, 0.15, 4.7], "600 to 700": [0.7, 0.006, 0.0, 0.05, 2.2], "700 to 800": [1.1, 0.003, 0.0, 0.05, 5.7], "800 to 900": [0.2, 0.0, 0.0, 0.04, 2.1], "900 to 1000": [0.9, 0.006, 0.0, 0.03, 16.4], "1000 to 1100": [1.2, 0.005, 0.0, 0.03, 32.6], "1100 to 1200": [0.1, 0.0, 0.0, 0.04, 0.2]}}, "dielectric_response": {"method": "Perturbation theory in r²SCAN+rVV10 by our DFT code, on a shifted 2×2×2 mesh, with the ions' part from the harmonic modes at Γ. One soft mode can dominate that part in a cell, so these are medians over cells 3, 4 and 5.", "known_error": "These weren't checked against measurements, and defect levels in a quenched cell's gap can inflate them. In 16 cells the electronic constant was a median 7% above that of a method in VASP, and the static one 11%.", "electronic_dielectric_constant": 19.1, "static_dielectric_constant": 21.4, "mean_born_charges_e": {"O": -2.76, "Si": 0.21}}, "run_times": ["r²SCAN+rVV10 relaxation, perturbation theory and Allen–Feldman sums in our DFT code, 3 runs (100 atoms): 1,348 to 1,476 s each on 16 vCPUs (AMD EPYC).", "r²SCAN+rVV10 relaxation, perturbation theory with a field and Allen–Feldman sums in our DFT code, 3 runs (100 atoms): 1,565 to 1,791 s each on 16 vCPUs (AMD EPYC)."]}